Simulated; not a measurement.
{"formula": "LiMnVF6", "space_group": "P321", "property": "a calculation that gave no result", "of": {"calculation": "magnetocrystalline anisotropy", "settings": {"functional": "r2SCAN", "self-consistent": false}}, "method": {"name": "magnetocrystalline anisotropy, for the crystal as relaxed in r²SCAN+U (U = 1.7 eV on Mn and 1 eV on V)", "program": "dft"}, "notes": ["The remaining notes are on the crystal's structure and ground state.", "In our tests on five chlorides and bromides, the gap in r²SCAN with a U was up to 1.5 eV too narrow. We have tested no fluoride, whose gap may be several eV too narrow.", "r²SCAN+U can choose the wrong magnetic order, or give one to a crystal that really has none."], "caution": "The crystal's structure or ground state is in some doubt; see the notes after the results.", "structure": {"cell": {"a": 8.702, "c": 4.65}, "sites": [["Li", "1a", 0, 0, 0], ["Li", "2d", "1/3", "2/3", 0.5066], ["Mn", "3e", 0.6457, 0, 0], ["V", "3f", 0.314, 0, 0.5], ["F", "6g", 0.1094, 0.5314, 0.2735], ["F", "6g", 0.107, 0.2206, 0.2421], ["F", "6g", 0.2184, 0.7787, 0.7255]], "relaxed_in": "r²SCAN+U (U = 1.7 eV on Mn and 1 eV on V)", "starting_structure": "a measured one from the Crystallography Open Database"}, "ground_state": {"method": "r²SCAN+U", "program": "dft", "energy_above_hull_meV_per_atom": 0, "magnetic_order": "ferrimagnetic", "kind_of_order_is_decided_in_this_method": false}, "notes_on_the_results": {"notes": ["The anisotropy is not settled, since the spins' response to spin–orbit coupling comes out unstable. An unstable response may be the method's fault, or the calculated collinear order may be no minimum.", "The remaining notes are on the crystal's structure and ground state.", "The magnetic order is undecided, since the lowest states are too close to rank with confidence."]}, "run_times": {"this_calculation": ["r²SCAN single point with force-theorem magnetic anisotropy, stopped by an error, 3 runs (27 atoms, 36 k-points, spin-polarised): 65 s to 1.8 min each on 16 vCPUs (AMD EPYC), summing to 4.3 min."]}}